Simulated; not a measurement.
{"formula": "BaAgCuCl5", "space_group": "C2/c", "property": "relaxed structure and formation energy", "method": {"name": "r²SCAN+rVV10", "program": "dft"}, "notes": ["The hull is built from a list of measured and predicted phases of these elements, in the same method. Most of those were relaxed by a learned potential and then loosely by DFT, which in a few left the potential's cell as it was.", "In our tests the cohesive energies of 22 transition metals missed by 0.4 eV per atom on average, and a compound carries its elements' errors in proportion.", "A label such as Cl1 counts that element's sites, in the structure's order.", "The formation energy is relative to fcc Ag, bcc Ba, fcc Cu and Cl₂ molecules.", "Our list of phases has no other structure of this formula, so none was compared.", "r²SCAN binds monovalent Cu in halides too weakly against divalent Cu and the metal, by 0.3 to 0.5 eV for each Cu atom in our tests against measurement. So it makes the real CuCl, CuBr and CuI unstable, and halides with less Cu too stable.", "Without a U, r²SCAN+rVV10 can turn an insulating oxide or halide with moments into a metal.", "r²SCAN+rVV10 can give a metal moments that are too large, or that the real one lacks, and can choose the wrong order."], "caution": "Some of these results are doubtful; see the notes after them.", "structure": {"cell": {"a": 8.193, "b": 12.346, "c": 8.775, "beta": 111.34}, "sites": [["Ag", "4a", 0, 0, 0], ["Ba", "4e", 0, 0.3414, 0.25], ["Cu", "4e", 0, 0.664, 0.25], ["Cl", "4e", 0, 0.0892, 0.25], ["Cl", "8f", 0.1017, 0.2219, 0.6044], ["Cl", "8f", 0.167, 0.4459, 0.9533]], "relaxed_in": "r²SCAN+rVV10", "before_relaxation": {"source": "a calculated one from the Alexandria database", "space_group": "C2/c", "cell": {"a": 8.283, "b": 12.58, "c": 9.171, "beta": 111.61}, "sites": [["Ag", "4a", 0, 0, 0], ["Ba", "4e", 0, 0.3289, 0.25], ["Cu", "4e", 0, 0.6582, 0.25], ["Cl", "4e", 0, 0.0787, 0.25], ["Cl", "8f", 0.0939, 0.2296, 0.5995], ["Cl", "8f", 0.1689, 0.4576, 0.9361]]}}, "values": {"formation_energy_eV_per_atom": -1.541, "energy_above_hull_meV_per_atom": 65, "cohesive_energy_eV_per_atom": 3.55, "band_gap_eV": 0.0, "states_at_fermi_level_per_eV_per_atom": 0.25, "unenhanced_sommerfeld_coefficient_mJ_per_K2_per_mol_of_atoms": 0.6, "density_g_per_cm3": 3.9, "volume_Å3_per_atom": 25.83, "magnetic_order": "antiferromagnetic", "kind_of_order_is_decided_in_this_method": false, "net_moment_μB_per_formula_unit": 0.0, "dimensions_of_bonding": 3, "is_polar": false, "nearest_neighbours_Å": {"Cu–Cl": 2.26, "Ag–Cl": 2.45, "Ba–Cl": 3.11}, "neighbours": {"Ag": "6 Cl (2 at 2.45, 2 at 2.69 and 2 at 2.91 Å) [AgCl₆ octahedron, uneven bonds, angles 76 to 104°]", "Ba": "9 Cl at 3.11 to 3.59 Å", "Cu": "4 Cl at 2.26 Å [CuCl₄ tetrahedron, angles 100 to 125°]", "Cl1": "2 Ag at 2.45 Å (127° apart) and 1 Ba at 3.11 Å", "Cl2": "1 Cu at 2.26 Å, 1 Ag at 2.91 Å and 2 Ba at 3.14 and 3.26 Å", "Cl3": "1 Cu at 2.26 Å, 1 Ag at 2.69 Å (Cu–Cl–Ag 124°) and 2 Ba at 3.19 and 3.59 Å"}, "shortest_distances_of_other_pairs_Å": {"Ba–Cu": 3.98}, "lowest_mixture_of_other_formulas": [{"formula": "BaCl2", "space_group": "Pnma", "share_of_atoms": 0.375, "formation_energy_eV_per_atom": -3.03, "structure_is_from": "the Materials Project"}, {"formula": "CuCl2", "space_group": "C2/m", "share_of_atoms": 0.375, "formation_energy_eV_per_atom": -0.804, "structure_is_from": "the Materials Project"}, {"formula": "AgCl", "space_group": "Fm-3m", "share_of_atoms": 0.25, "formation_energy_eV_per_atom": -0.673, "structure_is_from": "the Materials Project"}], "energy_above_that_mixture_meV_per_atom": 65}, "notes_on_the_results": {"notes": ["DFT reaches this structure both by itself and after a learned potential has taken the relaxation's first steps. No distortion of lower symmetry was looked for, except any that an order of spins or orbitals brings, so the crystal may be unstable against one.", "The states at the Fermi level are averaged over about 0.1 eV. Its bands overlap so little that this average may be what gives it most of them, so they and the Sommerfeld coefficient are only rough.", "Through its 6 Cl, Ag shares edges with 4 Ba, and corners with 2 Ag (Ag–Cl–Ag 127°), 2 Ba and 4 Cu. Through its 9 Cl, Ba shares edges with 4 Ag, 4 Ba and 3 Cu, and corners with 2 Ag and 2 Cu. Through its 4 Cl, Cu shares edges with 3 Ba, and corners with 4 Ag and 2 Ba.", "The magnetic order is undecided, since the lowest states are too close to rank with confidence.", "It has no gap, as the valence and conduction bands overlap, by at least 0.03 eV."], "on_the_method": {"known_error": "On compounds with a large volume per atom in our tests, it missed measured formation enthalpies by 0.06 eV per atom and volumes by 1.7% on average. Its competing phases and elements may have used any of our builds. Put on one zero, their energies agreed within 0.13 meV per atom in nine of ten, but about one magnetic run in fifty ended in another state."}}, "run_times": {"relaxation_and_ground_state": ["The learned potential PET-MAD, first guess at the structure, which DFT may not use (16 atoms): 16 s on 4 vCPUs (Intel Xeon).", "r²SCAN+rVV10 single point, 2 runs (16 atoms): 8 s (48 k-points, light settings) and 14 s (24 k-points, spin-polarised) on 4 vCPUs (AMD EPYC).", "r²SCAN+rVV10 single point, 15 runs (spin-polarised): from 6 s (16 atoms, 3×3×3 k-mesh) to 31 s (16 atoms, 216 k-points) on 16 vCPUs (AMD EPYC), summing to 2.8 min.", "r²SCAN+rVV10 relaxation, 2 runs (16 atoms, spin-polarised, 6 steps): 15 s (45 k-points) and 23 s (100 k-points) on 16 vCPUs (AMD EPYC).", "r²SCAN+rVV10 single point with band energies, 3 runs (16 atoms, 216 k-points, spin-polarised): from 47 s (bands at 54 k-points) to 87 s (bands at 198 k-points) on 16 vCPUs (AMD EPYC), summing to 3.1 min.", "Together these used 1.8 vCPU-hours."]}}